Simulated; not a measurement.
{"formula": "Sr3Pd2Ga9", "space_group": "Immm", "property": "Bader charges", "method": {"name": "r²SCAN, with Bader's analysis of the density", "program": "our DFT code", "known_error": "In our tests on over 100 crystals, our DFT code's and VASP's mean charges of an element differed by 0.01 e in the median, and by about 0.3 e at most, in perchlorates, where our DFT code's match a calculation with all the electrons."}, "notes": ["Sites are numbered by element in the order of the structure's list, and are given only where an element's atoms differ by 0.05 e or more.", "A Bader charge is not an oxidation state: in a salt it's usually smaller, and in an alloy it also counts how the atoms share the space.", "Our own script averages the atoms' charges, and gives any maximum of the density on a bond between two like atoms of a non-metal or metalloid to those atoms.", "Electrons between the atoms, as in an electride, count as an atom's unless the density has a maximum there."], "structure": {"cell": {"a": 4.391, "b": 9.994, "c": 12.828}, "sites": [["Sr", "2a", 0, 0, 0], ["Sr", "4i", 0, 0, 0.3099], ["Pd", "4h", 0, 0.2166, 0.5], ["Ga", "2d", 0.5, 0, 0.5], ["Ga", "8l", 0, 0.2799, 0.1284], ["Ga", "8l", 0, 0.3605, 0.3332]], "relaxed_in": "r²SCAN", "starting_structure": "a calculated one from the Alexandria database"}, "values": {"mean_charges_e": {"Sr": 1.33, "Pd": -0.78, "Ga": -0.27}, "charges_of_unlike_sites_e": {"Ga1": -0.22, "Ga2": -0.22, "Ga3": -0.33}, "mean_basin_volumes_Å3": {"Sr": 18.1, "Pd": 21.9, "Ga": 20.4}}, "ground_state": {"method": "r²SCAN", "program": "our DFT code", "energy_above_hull_meV_per_atom": 64, "magnetic_order": "none"}, "run_times": {"this_property": ["Our DFT code, r²SCAN single point with Bader charges (14 atoms, 324 k-points): 17 s on 16 vCPUs (AMD EPYC)."]}}